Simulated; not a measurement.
{"formula": "Na2CaThSe4", "space_group": "P2/m", "property": "electric field gradients and quadrupole couplings", "method": {"name": "r²SCAN+rVV10", "program": "dft", "known_error": "In our tests on 74 crystals, 83 quadrupole couplings of various elements lay typically 10% from the measured ones, and within 25% four times in five, though small ones can be far off."}, "notes": ["The gradients are for atoms at rest. Vzz is the tensor's principal value of largest size. A coupling is the size of eQVzz/h, for the isotope's tabulated quadrupole moment Q (Stone, IAEA, INDC(NDS)-0833, 2021). A site's number counts its element's sites in the structure's order.", "Spin–orbit coupling is left out, which can move the gradients at and beside Th. In our tests it moved some heavy elements' by next to nothing, and Bi's in Bi₂Se₃ by over half.", "We haven't compared a gradient at Th with measurement, so the known error doesn't cover it.", "The remaining notes are on the crystal's structure and ground state.", "The gap in r²SCAN+rVV10 is typically 20 to 30% too narrow, by our tests."], "caution": "Some of these results are doubtful; see the notes after them.", "structure": {"cell": {"a": 7.284, "b": 4.262, "c": 7.259, "beta": 109.34}, "sites": [["Na", "1a", 0, 0, 0], ["Na", "1e", 0.5, 0.5, 0], ["Ca", "1f", 0, 0.5, 0.5], ["Th", "1g", 0.5, 0, 0.5], ["Se", "2m", 0.2513, 0, 0.7356], ["Se", "2n", 0.2588, 0.5, 0.261]], "relaxed_in": "r²SCAN+rVV10", "starting_structure": "a calculated one from the Alexandria database"}, "values": {"sites": {"Na1": {"Vzz_1e21_V_per_m2": -0.23, "asymmetry": 0.16, "Vzz_axis": "towards a neighbouring Se", "isotope": "23Na", "quadrupole_coupling_size_MHz": 0.571, "highest_NQR_line_MHz": 0.287}, "Na2": {"Vzz_1e21_V_per_m2": 0.103, "asymmetry": 0.45, "Vzz_axis": "along a", "isotope": "23Na", "quadrupole_coupling_size_MHz": 0.26, "highest_NQR_line_MHz": 0.134}, "Ca": {"Vzz_1e21_V_per_m2": 0.71, "asymmetry": 0.23, "isotope": "43Ca", "quadrupole_coupling_size_MHz": 0.705, "highest_NQR_line_MHz": 0.15}, "Th": {"Vzz_1e21_V_per_m2": -14.0, "asymmetry": 0.83, "isotope": "229Th", "quadrupole_coupling_size_MHz": 1053, "highest_NQR_line_MHz": 286}, "Se1": {"Vzz_1e21_V_per_m2": -1.7, "asymmetry": 0.04}, "Se2": {"Vzz_1e21_V_per_m2": -1.77, "asymmetry": 0.13}}}, "ground_state": {"method": "r²SCAN+rVV10", "program": "dft", "energy_above_hull_meV_per_atom": 12, "magnetic_order": "none"}, "notes_on_the_results": {"notes": ["Where the asymmetry is near 1, Vzz's sign and axis say little."]}, "run_times": {"this_property": ["r²SCAN+rVV10 single point with electric field gradients (8 atoms, 200 k-points): 15 s on 4 vCPUs (AMD EPYC)."]}}